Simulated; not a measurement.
{"film": "amorphous In–Ga oxide (In:Ga = 3:1)", "defect": "one H in an oxygen vacancy", "method": "Plane-wave PAW DFT in VASP 6.6.1, with the potentials In_d, Ga_d_GW, Zn, O and H, at 450 eV, in a periodic amorphous cell of about 72 metal atoms, made self-consistent at the one k-point (¼, ¼, ¼). Each run begins with a rough one in PBEsol, which in a charged cell gives a BRMIX warning, as it starts from neutral atoms. Every run is a single point at a structure that r²SCAN relaxed in our DFT code, in a cell that a learned potential had quenched. A defect's structure is a minimum from a search about one site. It needn't be the lowest there, nor its charge the stable one. The cell has one defect for about 100 O, and a uniform background cancels any charge. Its O are matched to the perfect film's by the least movement, which also names any vacant site, and a distance from the defect is from the nearest of that site and its H. r²SCAN and LAK are meta-GGAs, and HSE06 is a screened hybrid. A shift is a core electron's binding energy, as XPS sees it, less its element's mean in the perfect cell. An initial-state shift has no hole, and is that of the depth of r²SCAN's 1s level, for the metals too. A shift with the hole comes from the cost in total energy of taking an electron from one atom's O 1s, In 3d, Ga 2p or Zn 2p shell and out of the cell, while the valence electrons relax, without spin, and the atoms and the other core electrons are held. That cost less the 1s level's depth is set against its mean over eight O, or two atoms of that metal, drawn at random from the perfect cell, and the difference is added to the initial-state shift. A defect's cell is aligned with the perfect one on the levels of the half of the atoms that lie furthest from the defect. The atoms described are any hydroxyl's O, the nearest metal to any H on metal and, where electrons are trapped, the nearby metal or pair of metals whose spheres gain most s electrons in r²SCAN. Beside an H, those must also match the metals that hold the electrons in our DFT code. If that leaves no O or no metal, the most changed one is added, which is that within 4 Å whose 1s level the defect moves most, up or down. In, Ga and Zn count as bonded to O within 2.65, 2.35 and 2.5 Å, and to H within 2.45, 2.2 and 2.25, and H to O within 1.3.", "film's_making": "The film is modelled by 8 cubic, periodic and stoichiometric cells of 180 atoms, with no surface and no hydrogen of their own. A learned potential cooled each from a melt, at 10 K/ps from 1,900 to 700 K, at no pressure. r²SCAN relaxed the cells to zero pressure, though a cube keeps a shear stress of about 1 GPa, and aged them: it put a vacancy (neutral, and +2) or a proton at each O, or a hydride beside each metal atom, relaxed, undid that and relaxed again, and kept any form that was over 0.04 eV lower with no O–O or metal–metal bond. A wider search can still find lower ones. A sputtered or ALD film isn't made so, and its structure may differ.", "known_errors": "An initial-state shift can have the wrong sign beside a defect: in our first 450 or so defects, r²SCAN's hole added 0.4 to 1.0 eV at a hydroxyl, and took 0.3 to 1.0 eV from a metal with trapped electrons, 0.2 ± 0.1 from a hydride's metal and 0.1 ± 0.2 from an O beside a vacancy. Beside a charged defect that was alone, with no free carriers, the shifts would be roughly 0.2 eV higher for each positive charge and lower for each negative one, which can be 100% of them, and that isn't added. The few drawn atoms leave the zero of the shifts with a hole unsure by about 0.04 eV, or 8% of a shift of 0.5 eV. In five defects' cells, a cutoff of 600 eV or four k-points moved r²SCAN's shifts by at most 0.01 eV, or 2% of their mean size. Between gases, such shifts were within about 5% of those of PySCF with all electrons, though each metal had only two or three gases. No larger cell was tried, and no second code has repeated a film.", "lab_check": "Against hydroxyls' measured O 1s shifts in eight crystalline hydroxides and oxyhydroxides, r²SCAN's were 14% (0.16 eV) off on average, mostly too small, which passes our bar of 25%. LAK's and HSE06's were 12% off. In amorphous InGaZnO₄, ZnGa₂O₄ and ZnAl₂O₄, seven separations of O 1s from a metal's line, less the same in that metal's own oxide, were 92% (0.23 eV) off in r²SCAN, which misses that bar, though the sources themselves scatter by 0.1 to 0.3 eV. The shifts of metal–metal bonds in GaSe and InSe had the right sign and were 33% too small, but are too few for a test. No shift at a vacancy or a hydride was checked.", "series": "XPS shifts: single H atoms in oxygen vacancies in amorphous In–Ga oxide (In:Ga = 3:1)", "cell": {"name": "cell 7, site 149", "atoms_with_no_defect": "In54 Ga18 O108", "side_Å": 13.26, "film's_density_g/cm³": 6.51}, "charge": "+1", "hydrogen_is": "H on metal", "metals_about_the_vacant_site_in_the_perfect_film": "In2Ga2", "atoms_within_4_Å_of_the_defect_or_described_below,_by_their_numbers_in_this_cell,_xyz_in_Å": "the vacant site: 0.33 0.17 -0.18; H 179: 0.00 0.00 0.00; Ga 67: -0.67 -1.41 -0.04; O 85: 1.37 0.96 -1.89; In 0: 0.12 1.81 1.46; Ga 62: 2.53 1.03 -0.45; In 43: -0.79 1.56 -1.99; O 140: 2.61 -0.51 0.73; O 127: -0.29 2.68 -0.32; O 88: -1.94 0.90 1.58; O 90: 0.17 -2.60 -1.12; O 115: -2.50 -1.42 -0.35; O 96: 0.57 0.30 2.83; O 118: -0.93 -2.24 1.61; O 148: 2.34 2.30 0.98; O 100: -1.56 -0.14 -2.86; In 38: -1.49 -0.68 2.97; Ga 71: 2.23 -0.60 2.57; O 159: 2.87 -1.62 -1.97; Ga 65: -3.28 1.53 0.45; O 102: -2.88 1.99 -1.30; Ga 63: -2.81 -1.36 -2.17; In 3: 2.09 -0.04 -3.58; In 23: 2.09 -3.32 -0.67", "about_this_form": ["This form is a minimum in r²SCAN, but not in HSE06. Relaxing it in HSE06 in our DFT code led to another structure, with a move of 0.6 Å and a formation energy about 0.1 eV lower. All values here, HSE06's included, are at r²SCAN's structure.", "The film doesn't go back once this defect is undone, so its changes include a lasting rearrangement."], "atoms": [{"line": "O 1s of atom 148", "is": "the most changed O within 4 Å", "neighbours_(and_how_many_O_each_metal_has)": "Ga at 1.92 Å (4 O), In at 2.21 Å (5 O), In at 2.32 Å (5 O), In at 2.48 Å (6 O)", "from_the_defect_Å": 3.15, "in_the_perfect_film": "In at 2.10 Å (5 O), In at 2.15 Å (6 O), In at 2.17 Å (6 O)", "moved_from_there_Å": 0.34, "initial-state_shift_in_r²SCAN_eV": 1.09, "of_which_the_change_from_the_perfect_film_eV": 1.04, "shift_with_the_hole_eV": {"r²SCAN": 0.82, "LAK": 0.87, "HSE06": 0.84}}, {"line": "Ga 2p of atom 67", "is": "the nearest metal to an H on metal", "neighbours": "O at 1.82, 1.85 and 1.86 Å; H at 1.56 Å; nearest metal Ga at 3.02 Å", "from_the_defect_Å": 1.56, "in_the_perfect_film": "O at 1.81, 1.84, 1.85 and 1.86 Å; nearest metal Ga at 3.05 Å", "moved_from_there_Å": 0.06, "initial-state_shift_in_r²SCAN_eV": 0.01, "of_which_the_change_from_the_perfect_film_eV": 0.13, "shift_with_the_hole_eV": {"r²SCAN": -0.11, "LAK": -0.11, "HSE06": -0.14}}], "other_atoms_within_4_Å": {"columns": "the atom (and its neighbours), its distance from the defect in Å, its initial-state shift in r²SCAN, and the change in that from the perfect film, in eV", "rows": ["O 85 (In2Ga) 2.15 0.18 0.49", "In 0 (5 O and 1 H, was 6 O) 2.33 0.40 0.62", "Ga 62 (4 O, was 5 O) 2.38 0.55 0.29", "In 43 (5 O, was 6 O) 2.55 0.20 0.29", "O 140 (InGa2) 2.55 0.49 0.34", "O 127 (In3) 2.59 0.13 0.41", "O 88 (In3Ga) 2.66 0.10 0.13", "O 90 (In2Ga) 2.84 0.00 0.10", "O 115 (InGa2) 2.90 0.00 -0.09", "O 96 (In3Ga) 2.90 0.65 0.29", "O 118 (In3Ga) 2.91 0.21 -0.01", "O 100 (In2Ga) 3.26 0.07 0.20", "In 38 (6 O) 3.40 -0.31 0.07", "Ga 71 (4 O) 3.43 0.43 0.16", "O 159 (In3Ga, was In2Ga2) 3.59 -0.03 -0.28", "Ga 65 (4 O) 3.65 0.16 0.23", "O 102 (In2Ga) 3.74 0.16 0.23", "Ga 63 (4 O) 3.80 -0.28 0.02", "In 3 (5 O, was 4 O) 3.83 0.50 0.25", "In 23 (6 O) 3.94 0.17 0.11"]}, "initial-state_shifts_in_r²SCAN_of_the_cell's_107_O": {"mean_change_from_the_perfect_film_of_the_12_within_4_Å_eV": 0.24, "greatest_eV": {"here": 1.09, "at_the_same_sites_in_the_perfect_film": 0.94}, "number_over_+0.8_eV": {"here": 2, "at_the_same_sites_in_the_perfect_film": 2}}, "rough_addition_to_the_shifts_beside_the_defect_if_it_were_alone,_with_no_background_or_free_carriers,_as_a_point_charge_in_the_film's_calculated_static_permittivity_eV": 0.17, "mean_seconds_for_one_hole_on_16_vCPUs,_with_the_last_two_starting_from_r²SCAN's_orbitals": {"the start in PBEsol": 376, "r²SCAN": 524, "LAK": 684, "HSE06": 3123}, "run_times": ["r²SCAN ground state, with core levels and field gradients, in VASP, 2 runs (180 atoms): 654 to 833 s each on 16 vCPUs (AMD EPYC, Intel Xeon).", "single points with a core hole in r²SCAN, then LAK, then HSE06, in VASP, 2 runs (180 atoms): 4,493 to 4,924 s each on 16 vCPUs (AMD EPYC).", "LAK ground state, with core levels and field gradients, in VASP (180 atoms): 989 s on 16 vCPUs (AMD EPYC).", "HSE06 ground state, with core levels and field gradients, in VASP (180 atoms): 2,695 s on 16 vCPUs (Intel Xeon)."]}